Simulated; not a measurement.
{"material": "amorphous SiO₂/largely crystalline HfO₂ with an oxide layer of 50% Ce and 50% In", "family": "dipole layers between amorphous silica and largely crystalline hafnia", "design": {"dopant": "Ce", "codopant": "In", "share": 50}, "added_cations_1e14_per_cm2": {"Ce": 3.63, "In": 3.63}, "method": "Learned potentials made this structure. NEP89 quenched the two films, and PET-MAD relaxed them, and then, with every mass set to 25 u, melted the middle of the stack at 5000 K, held it at 3200 K for 4.5 ps, cooled it to 1400 K in 9 ps and then to 100 K, and relaxed it. r²SCAN at 500 eV (PAW, Γ point, dipole correction) then relaxed it for up to 12 steps, towards 0.12 eV/Å. Atoms tagged 0 stayed where the potentials put them, and those tagged 2 moved as one body. The undoped stacks' and crystalline oxides' values were calculated beforehand in the DFT code, with the same PAW files. A threshold shift is the vacuum step of a blank, which is the same stack with a layer of HfO₂, less this stack's.", "check_against_measurements": "This method missed its check: for six elements, differences between mean shifts were 0.32 V off, where 0.25 was allowed and predicting no change gives 0.44. That supports a large change's direction, and not its size. The other quantities are unchecked. No measured shift was compared for Ce. No measured shift was compared for In.", "limits": "There is no silicon channel, gate metal or fixed charge, and the layer was put at the interface by hand. The potentials have no explicit long-range electrostatics. PET-MAD's energies favour large dipoles more than r²SCAN's do, so it probably exaggerates differences between layers. The slab's free faces can set its gap. The melt's height is fixed by an assumed volume for each oxide, which the added thickness mostly repeats.", "note": "This is one small glass. Its step scatters from glass to glass by 0.6 to 1.2 V, depending on the layer, so only the mean of many is a prediction. A state's shares are as the DFT code divides it among the atoms, and another division would give other shares.", "zero_of_the_shifts": "The blank only adds HfO₂ to HfO₂, which should shift nothing, yet its vacuum step lies 0.26 ± 0.05 V from that of the stack with no layer, for an unknown cause. So the zero of these shifts is unsure by about that much, and those from the blank were mostly more negative than the measured ones.", "threshold_shift_of_all_cells_V": {"mean": -0.339, "standard_error": 0.061, "cells": 121, "mean_from_the_stack_with_no_layer": -0.083}, "r2SCAN": {"vacuum_step_hafnia_less_silica_eV": -0.242, "slab_gap_eV": 1.58, "highest_filled_state_shares": {"Si": 0.0, "O": 0.94, "Hf": 0.02, "In": 0.01, "Ce": 0.03}, "lowest_empty_state_shares": {"Si": 0.0, "O": 0.03, "Hf": 0.0, "In": 0.0, "Ce": 0.97}, "threshold_shift_V": -1.006, "largest_force_left_eV_per_angstrom": 0.106, "dopants": {"Ce": {"effective_coordination_number": 5.14, "oxygen_bond_angstrom": 2.221, "share_of_its_oxygens_on_Si": 0.16, "share_of_its_oxygens_on_Hf": 0.68}, "In": {"effective_coordination_number": 4.91, "oxygen_bond_angstrom": 2.127, "share_of_its_oxygens_on_Si": 0.32, "share_of_its_oxygens_on_Hf": 0.53}}, "Si_O_Si_bridges": 44, "oxygens_on_one_Si": 8, "O_O_bonds": 0}, "structure_from_the_learned_potentials": {"cell_angstrom": [10.5, 10.5, 29.0], "elements": "Si O O O O O O Si O Si O O Si O Si Si O O O O O O O Si O Si Si Si O Si O O Si O Si O O O Si Si O O O O O O Si Si O O O O O O Si Si O O O O O Si Si O O O O Si O Si O Si Hf O O Hf O O Hf Hf Hf O O Hf O O Hf O O O O O O Hf Hf O O Hf O O O O O O O O Hf O O Hf O O Hf Hf O O Hf O O O O O O Hf O Hf O O O Hf O O O Hf Hf Hf Hf O O O O O Hf Hf O O In O In In O Ce Ce In O O Ce O O O O O Ce O O O", "tags": "1110101010101110100110010101011000111110100101100001110011010011010000012111122211122211212122121112111211122212212212112221211112122121212122221111111111111111111111", "positions_angstrom": [[7.268, 4.055, 11.782], [2.121, 10.495, 11.046], [4.502, 7.807, 19.315], [4.388, 4.452, 6.008], [4.358, 6.411, 10.166], [7.135, 4.186, 5.94], [2.114, 2.616, 11.655], [8.097, 5.47, 6.316], [5.886, 4.776, 12.03], [2.338, 1.19, 5.752], [6.605, 1.278, 9.754], [5.652, 2.505, 7.385], [5.562, 7.307, 9.563], [7.012, 6.588, 9.756], [9.864, 5.263, 12.543], [0.326, 8.301, 8.377], [9.016, 0.896, 11.274], [5.387, 7.601, 7.985], [7.51, 8.94, 6.918], [6.683, 10.452, 12.07], [2.585, 7.723, 11.458], [2.685, 3.723, 7.72], [7.8, 0.941, 7.509], [1.31, 3.744, 10.692], [9.202, 10.196, 5.363], [7.422, 1.149, 11.207], [0.176, 9.542, 5.694], [3.121, 6.193, 11.191], [9.549, 5.746, 5.615], [3.089, 1.334, 11.147], [9.868, 6.492, 11.494], [5.148, 8.707, 5.723], [6.307, 1.23, 8.157], [0.181, 9.492, 7.309], [1.753, 8.93, 10.83], [5.887, 1.019, 14.714], [9.577, 8.104, 9.37], [3.253, 5.547, 12.662], [7.35, 5.181, 9.042], [5.132, 10.328, 5.98], [8.37, 4.732, 12.788], [1.743, 5.409, 5.78], [5.978, 4.854, 8.221], [2.109, 5.127, 10.415], [0.517, 6.892, 7.587], [3.36, 1.776, 9.576], [5.764, 8.039, 14.527], [0.481, 6.482, 6.013], [0.49, 7.967, 5.227], [2.345, 2.781, 5.294], [3.814, 0.568, 5.434], [5.707, 8.682, 10.409], [1.641, 8.641, 9.25], [0.103, 4.04, 11.711], [2.765, 4.144, 6.149], [6.256, 7.944, 6.655], [7.77, 4.165, 10.213], [6.108, 7.914, 12.906], [8.501, 5.274, 7.891], [4.081, 1.072, 12.332], [6.557, 0.323, 5.317], [7.849, 10.387, 6.248], [6.621, 8.872, 11.738], [0.264, 8.918, 11.532], [1.267, 0.123, 5.122], [1.0, 2.869, 9.367], [5.297, 0.058, 7.605], [2.272, 2.344, 8.465], [1.971, 1.234, 7.335], [5.749, 4.013, 6.831], [7.004, 6.656, 6.036], [9.531, 7.969, 10.98], [9.871, 2.303, 23.443], [2.02, 7.433, 16.321], [6.99, 4.124, 20.175], [0.336, 5.866, 19.867], [8.741, 1.308, 16.171], [3.473, 4.052, 23.869], [2.03, 7.55, 22.347], [4.621, 5.8, 23.435], [3.031, 4.099, 18.641], [2.022, 9.293, 18.227], [4.508, 0.34, 19.323], [9.869, 5.802, 23.451], [5.871, 5.801, 21.85], [5.913, 0.55, 23.817], [0.386, 2.274, 19.815], [1.76, 4.038, 20.27], [8.721, 7.553, 23.878], [9.444, 4.38, 16.799], [8.724, 0.559, 23.877], [9.769, 0.487, 19.987], [8.722, 4.051, 23.873], [4.62, 9.298, 23.441], [0.452, 9.336, 19.628], [0.62, 9.296, 21.866], [0.312, 2.372, 14.32], [4.111, 0.407, 14.382], [1.58, 2.572, 18.171], [0.664, 4.054, 23.816], [6.876, 7.51, 20.294], [3.453, 0.395, 16.265], [9.682, 4.243, 19.814], [3.148, 9.299, 22.054], [9.735, 7.506, 16.196], [7.018, 9.205, 18.172], [2.81, 7.333, 18.233], [8.4, 2.303, 22.054], [0.664, 0.552, 23.816], [7.286, 7.552, 22.344], [1.76, 10.372, 13.98], [3.472, 7.55, 23.868], [9.871, 9.302, 23.453], [5.73, 5.879, 19.644], [8.399, 9.304, 22.066], [3.145, 5.801, 22.052], [0.001, 2.519, 16.376], [0.627, 2.301, 21.86], [4.503, 4.098, 20.037], [6.927, 0.602, 20.207], [0.619, 5.805, 21.864], [3.151, 2.299, 22.059], [5.914, 4.057, 23.816], [5.547, 2.278, 19.671], [3.473, 0.548, 23.872], [5.786, 9.278, 19.761], [7.238, 5.852, 18.183], [0.244, 5.506, 13.868], [4.138, 5.714, 18.115], [7.287, 0.553, 22.349], [9.756, 7.46, 19.436], [8.398, 5.804, 22.063], [5.912, 7.547, 23.812], [8.201, 4.036, 18.421], [7.284, 4.054, 22.344], [2.858, 0.82, 18.048], [4.619, 2.3, 23.448], [9.542, 2.348, 18.289], [5.873, 2.307, 21.865], [1.505, 4.06, 15.976], [0.663, 7.553, 23.825], [5.874, 9.296, 21.859], [2.035, 4.05, 22.343], [2.036, 0.549, 22.345], [4.111, 2.486, 18.155], [8.167, 8.497, 11.528], [0.389, 5.843, 16.12], [7.009, 8.69, 15.327], [5.008, 5.078, 13.799], [8.349, 7.652, 17.722], [1.494, 5.688, 18.228], [1.981, 3.841, 13.914], [0.839, 9.298, 15.93], [7.645, 0.106, 14.844], [0.937, 0.736, 16.724], [4.455, 8.999, 14.473], [0.144, 0.612, 12.843], [5.457, 6.546, 15.06], [7.14, 2.48, 12.079], [6.908, 2.467, 18.206], [9.554, 10.026, 14.195], [1.782, 7.51, 20.141], [8.289, 0.557, 18.243], [1.764, 0.648, 20.09], [3.888, 3.434, 14.417], [9.816, 9.476, 17.888]]}, "structure_after_r2SCAN": {"cell_angstrom": [10.5, 10.5, 29.0], "elements": "Si O O O O O O Si O Si O O Si O Si Si O O O O O O O Si O Si Si Si O Si O O Si O Si O O O Si Si O O O O O O Si Si O O O O O O Si Si O O O O O Si Si O O O O Si O Si O Si Hf O O Hf O O Hf Hf Hf O O Hf O O Hf O O O O O O Hf Hf O O Hf O O O O O O O O Hf O O Hf O O Hf Hf O O Hf O O O O O O Hf O Hf O O O Hf O O O Hf Hf Hf Hf O O O O O Hf Hf O O In O In In O Ce Ce In O O Ce O O O O O Ce O O O", "tags": "1110101010101110100110010101011000111110100101100001110011010011010000012111122211122211212122121112111211122212212212112221211112122121212122221111111111111111111111", "positions_angstrom": [[7.224, 4.011, 11.764], [2.003, 10.572, 11.001], [3.588, 8.432, 18.975], [4.388, 4.452, 6.008], [4.333, 6.496, 10.202], [7.135, 4.186, 5.94], [2.041, 2.686, 11.654], [8.097, 5.47, 6.316], [5.766, 4.541, 12.046], [2.338, 1.19, 5.752], [6.488, 1.324, 9.755], [5.652, 2.505, 7.385], [5.554, 7.335, 9.561], [6.983, 6.573, 9.778], [9.756, 5.367, 12.339], [0.326, 8.301, 8.377], [8.952, 0.801, 10.903], [5.387, 7.601, 7.985], [7.51, 8.94, 6.918], [6.664, 10.504, 12.064], [2.532, 7.808, 11.499], [2.685, 3.723, 7.72], [7.8, 0.941, 7.509], [1.29, 3.811, 10.654], [9.202, 10.196, 5.363], [7.409, 1.144, 11.101], [0.176, 9.542, 5.694], [3.076, 6.285, 11.205], [9.549, 5.746, 5.615], [3.009, 1.38, 11.168], [9.757, 6.496, 11.188], [5.148, 8.707, 5.723], [6.307, 1.23, 8.157], [0.181, 9.492, 7.309], [1.662, 8.99, 10.864], [5.43, 1.102, 14.859], [9.502, 8.248, 9.299], [3.221, 5.627, 12.658], [7.341, 5.18, 9.04], [5.132, 10.328, 5.98], [8.277, 4.844, 12.684], [1.743, 5.409, 5.78], [5.978, 4.854, 8.221], [2.082, 5.202, 10.416], [0.517, 6.892, 7.587], [3.337, 1.809, 9.601], [5.46, 8.138, 14.435], [0.481, 6.482, 6.013], [0.49, 7.967, 5.227], [2.345, 2.781, 5.294], [3.814, 0.568, 5.434], [5.738, 8.756, 10.322], [1.607, 8.623, 9.29], [0.005, 4.097, 11.583], [2.765, 4.144, 6.149], [6.256, 7.944, 6.655], [7.695, 4.116, 10.189], [5.86, 8.036, 12.83], [8.501, 5.274, 7.891], [3.982, 1.081, 12.352], [6.557, 0.323, 5.317], [7.849, 10.387, 6.248], [6.556, 8.911, 11.707], [0.165, 8.952, 11.529], [1.267, 0.123, 5.122], [0.989, 2.901, 9.344], [5.297, 0.058, 7.605], [2.272, 2.344, 8.465], [1.971, 1.234, 7.335], [5.749, 4.013, 6.831], [7.004, 6.656, 6.036], [9.445, 8.045, 10.901], [8.88, 2.927, 23.053], [1.372, 8.01, 15.989], [6.065, 4.729, 19.741], [-0.616, 6.479, 19.486], [8.141, 1.814, 15.663], [2.482, 4.676, 23.48], [1.04, 8.174, 21.958], [3.63, 6.424, 23.046], [2.066, 4.682, 18.214], [1.031, 9.829, 17.93], [3.566, 0.966, 19.087], [8.878, 6.426, 23.062], [4.88, 6.425, 21.461], [4.922, 1.174, 23.427], [-0.622, 2.863, 19.444], [0.801, 4.67, 19.872], [7.73, 8.177, 23.488], [8.741, 4.892, 16.347], [7.734, 1.183, 23.488], [8.775, 1.074, 19.554], [7.731, 4.675, 23.483], [3.629, 9.922, 23.052], [-0.567, 9.921, 19.261], [-0.37, 9.919, 21.476], [-0.056, 2.828, 14.076], [3.677, 0.438, 14.426], [0.597, 3.119, 17.864], [-0.327, 4.678, 23.426], [5.936, 8.118, 19.907], [2.849, 0.554, 16.206], [8.734, 4.846, 19.38], [2.158, 9.923, 21.664], [9.15, 7.97, 15.927], [6.095, 9.805, 17.792], [1.935, 7.934, 17.949], [7.409, 2.927, 21.664], [-0.326, 1.176, 23.426], [6.295, 8.176, 21.954], [1.461, 10.79, 13.773], [2.482, 8.174, 23.479], [8.881, 9.926, 23.063], [4.832, 6.473, 19.244], [7.408, 9.928, 21.677], [2.154, 6.425, 21.663], [-0.753, 3.0, 16.055], [-0.364, 2.925, 21.471], [3.566, 4.682, 19.615], [6.004, 1.238, 19.784], [-0.372, 6.429, 21.474], [2.161, 2.923, 21.67], [4.923, 4.681, 23.426], [4.614, 2.911, 19.268], [2.482, 1.172, 23.482], [4.879, 9.896, 19.391], [6.386, 6.465, 17.773], [0.088, 5.809, 13.63], [3.236, 6.312, 17.772], [6.296, 1.177, 21.96], [8.8, 8.08, 19.033], [7.407, 6.427, 21.673], [4.922, 8.171, 23.422], [7.303, 4.641, 17.967], [6.293, 4.678, 21.954], [1.959, 1.352, 17.79], [3.629, 2.924, 23.059], [8.573, 2.915, 17.868], [4.883, 2.931, 21.476], [1.11, 4.583, 15.906], [-0.328, 8.177, 23.436], [4.883, 9.92, 21.469], [1.044, 4.674, 21.954], [1.045, 1.173, 21.955], [3.145, 3.038, 17.763], [8.086, 8.455, 11.58], [-0.218, 6.296, 15.773], [6.678, 8.914, 15.194], [4.915, 5.049, 13.793], [7.483, 8.263, 17.202], [0.58, 6.312, 17.87], [1.785, 4.08, 13.98], [0.083, 9.754, 15.71], [7.234, 0.386, 14.412], [0.323, 1.287, 16.343], [4.116, 9.035, 14.431], [-0.058, 1.006, 12.607], [5.312, 6.622, 14.954], [7.347, 2.425, 12.104], [5.961, 3.116, 17.747], [9.18, 10.407, 13.851], [0.816, 8.091, 19.8], [7.285, 1.161, 17.768], [0.788, 1.238, 19.718], [3.654, 3.564, 14.492], [8.882, 10.091, 17.43]]}, "run_times": ["melt and quench of 2 cells with the learned potential PET-MAD, 64 runs (166 atoms): 2,064 to 6,425 s each on 4 vCPUs (AMD EPYC, Intel Xeon).", "r²SCAN relaxation, 127 runs (166 atoms): 439 to 4,465 s each on 16 vCPUs (AMD EPYC, Intel Xeon).", "HSE06 single point, 4 runs (166 atoms): 802 to 1,595 s each on 16 vCPUs (AMD EPYC, Intel Xeon).", "r²SCAN relaxation, with no result as it passed its time limit: 21,604 s on 16 vCPUs (AMD EPYC)."]}